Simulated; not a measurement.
{"title": "On fluorinated monoclinic ZrO₂(-111), with 18.0 F per nm², SiCl₂(CH₃)₂ hands one Cl to one Zr atom, and leaves with one of the surface's halogen atoms", "sort": "barrier of a ligand exchange", "process": "A model of a step in thermal atomic layer etching. Materials and reagents are varied systematically, so this pair needn't be a known or workable etch.", "equation": "F* + SiCl₂(CH₃)₂ → Cl* + SiFCl(CH₃)₂", "notation": "A star marks what is bound to the surface. Each gas is the one written molecule, though some would condense or form dimers, as those of Al and Ga do strongly.", "surface": "fluorinated monoclinic ZrO₂(-111), with 18.0 F per nm². The reacting atom is one of the top Zr atoms, chosen for its bonds to F. It starts with 5 F and 3 O as neighbours, of which 1 F is terminal. Only paths that hand the ligand to that atom were searched.", "series": [{"series": "On fluorides and fluorinated surfaces, SiCl₂(CH₃)₂ hands one Cl to a metal atom, and leaves with one of the surface's halogen atoms", "what_changes": "the surface", "here": "fluorinated monoclinic ZrO₂(-111), with 18.0 F per nm²"}, {"series": "On fluorinated monoclinic ZrO₂(-111), with 18.0 F per nm², a reagent hands one Cl to one Zr atom, and leaves with one of the surface's halogen atoms", "what_changes": "the reagent", "here": "SiCl₂(CH₃)₂"}, {"series": "On fluorinated monoclinic ZrO₂(-111), with 18.0 F per nm², a compound of Si hands one Cl to one Zr atom, and leaves with one of the surface's halogen atoms", "what_changes": "the ligands that stay", "here": "SiCl₂(CH₃)₂"}], "method": {"slab": "The slab was cut from the bulk crystal, with 3 trilayers, of which the lowest is held. Some of the top layer's O were each exchanged for two F, at places that were sought with the learned potential PET-MAD and ranked in r²SCAN+rVV10. That layer is an oxyfluoride, with about a quarter of the F below the surface. Its back has the same ending, which is held too. For this record DFT relaxed all but the 48 held atoms of the slab's 132 (Zr₃₆O₄₈F₄₈), in a periodic cell of 11.97 by 12.18 Å at 114° (1.33 nm²) that is 30 Å high.", "dft": "Plane-wave PAW DFT, with a cutoff of 570 eV (around which the plane waves fade out), the Γ point alone, Gaussian smearing of 0.02 eV and a dipole correction. Each gas is one molecule in a box, at the same cutoff. Structures were converged on r²SCAN+rVV10's own forces, to 0.03 eV/Å unless a doubt says otherwise, by our optimiser, in which a learned potential only chooses the next point. Each energy is then a single point with a search for lower electronic states, magnetic ones included. The values in HSE06-D3(BJ), rev-vdW-DF2, RPBE and ωB97M-V are such single points on r²SCAN+rVV10's structures, and not those methods' own minima or saddles. RPBE has no dispersion term, so can put a state that dispersion binds, as it does a large adsorbed molecule, far too high.", "search": "Paths were searched with the potential PET-MAD (PET-MAD-S 1.6, learned from r²SCAN without spin), with D3(BJ) added. From 30 choices of reacting atoms it relaxed 276 poses with the bonds half made, tried to climb from 45 of them to saddles, and drove the bonds from 20 other starts, and found 31 paths, repeats included. The choices were of these sorts: Si goes to a terminal F of the same Zr atom; Si goes to a terminal F that isn't bonded to that Zr atom; Si goes to a bridging F of the same Zr atom; Si goes to a bridging F that isn't bonded to that Zr atom. 3 of the lowest paths were then tried in DFT. The record gives one that runs downhill from the gas if there is one, and otherwise the lowest, preferring those without side reactions. Each saddle has a negative curvature in DFT, and was followed down on both sides. A lower path, or another reaction altogether, may exist. Any barrier between the gas and the path's start wasn't searched for in DFT. Where a path's products lie above its saddle, it was ranked mostly by their energy in the potential. The potential also searched for deeper bound states, from about 30 starts in which the ligand had already passed. By the potential, none was deep enough for its rise to the products to exceed the path's largest.", "zero_point_terms": "They are harmonic, from the vibrations of 13 atoms at and around the reacting bonds, with all the others held.", "warnings": "The optimiser's points go through the program's interface for dynamics, which can warn of a trajectory's energy whenever the search jumps to an unrelated structure. A real change of electronic state at a given structure shows against its single point, and is then listed as a doubt."}, "known_errors": ["This sort missed our check against the temperatures at which chlorosilanes begin to exchange Cl for F on fluoride powders, which tests only an order. Over 14 cases, the path's highest point over the free reagent in r²SCAN+rVV10 put 16 of 22 like pairs (73%) in the measured order, where the mark was 75% and chance gives 50%. No other reagent or sort of surface was tested. Si(CH₃)₄, which doesn't react, lay above SiCl₄ on 5 of the 5 fluorides that have both values, where the mark was 5 of 6. No single step's measured barrier was found.", "A search with twice the effort and another seed led DFT to a highest saddle or a product over 0.1 eV lower in 8 of 28 repeated cases (by up to 1.19 eV), and to another sort of outcome in 3. On bare oxides alone, it found a lower one in 4 of 7. A finer k-mesh changed 14 cases' energies by 0.003 eV on average (0.4% of their mean size), and by at most 0.01.", "Molecules and crystals passed our check of the changes between like cases, against measured or tabulated enthalpies, which include the vibrations that these energies lack. r²SCAN+rVV10's mean errors, with their shares of the enthalpies' mean size, were 0.17 eV (5%) for 19 sublimations of halides, 0.10 eV (9%) for 13 gaseous dimers and adducts, 0.31 eV (33%) for 9 gas reactions that each exchange two to four F for Cl (half of it from InF₃ alone) and 0.33 eV (35%) for 4 reactions that form gaseous acetylacetonates. In the first two groups its values mostly lie above the enthalpies. On r²SCAN+rVV10's structures the four shares were 4, 8, 50 and 52% in HSE06-D3(BJ); 11, 10, 39 and 46% in rev-vdW-DF2; 43, 42, 41 and 53% in RPBE; 4, 5, 35 and 24% in ωB97M-V.", "Energies are electronic ones, extrapolated to no smearing, with no zero-point, thermal or entropy terms and no spin–orbit coupling. They hold for this slab and coverage, and the slab's size wasn't varied for this case."], "doubts": ["Some of these results are doubtful; see the notes after them."], "reacting_bonds": {"site_and_mechanism": "Si goes to a terminal F of the same Zr atom", "bonds_to_form": ["Cl135–Zr112", "Si133–F131"], "bonds_to_break": ["Si133–Cl135"], "bonds_free_to_break_or_stay": ["F131–Zr112"]}, "outcome": "One saddle was found on the path. The step's largest rise is from the adsorbed complex to the products apart.", "values": [{"quantity": "barrier", "definition": "The energy of the saddle less that of the adsorbed complex. The path itself starts 0.09 eV above the latter, and no barrier between those two was calculated.", "eV": {"r²SCAN+rVV10": 1.09, "HSE06-D3(BJ)": 1.19, "rev-vdW-DF2": 1.08, "RPBE": 1.41, "ωB97M-V": 1.11}, "agreement": "The slab's 4 methods with dispersion span 0.11 eV, or 10% of r²SCAN+rVV10's value.", "zero_point_term_to_add_eV": {"r²SCAN+rVV10": 0.01}}, {"quantity": "saddle's energy from the gas", "definition": "The energy of the saddle less that of the reactants apart. It's negative where the saddle lies below the gas's level.", "eV": {"r²SCAN+rVV10": 0.54, "HSE06-D3(BJ)": 0.46, "rev-vdW-DF2": 0.62, "RPBE": 1.71, "ωB97M-V": 0.5}, "agreement": "The slab's 4 methods with dispersion agree on the sign, and span 0.16 eV, or 30% of r²SCAN+rVV10's value. RPBE, without dispersion, has the same sign as r²SCAN+rVV10.", "zero_point_term_to_add_eV": {"r²SCAN+rVV10": 0.03}}, {"quantity": "reverse barrier", "definition": "The energy of the saddle less that of the path's end.", "eV": {"r²SCAN+rVV10": 1.03, "HSE06-D3(BJ)": 1.04, "rev-vdW-DF2": 0.9, "RPBE": 0.71, "ωB97M-V": 1.07}, "agreement": "The slab's 4 methods with dispersion span 0.17 eV, or 17% of r²SCAN+rVV10's value.", "zero_point_term_to_add_eV": {"r²SCAN+rVV10": -0.01}}, {"quantity": "largest rise", "definition": "Each method's own largest rise from one state to a later one, between the reactants and the products, among the states that it calculated. In r²SCAN+rVV10 it's from the adsorbed complex to the products apart.", "eV": {"r²SCAN+rVV10": 1.29, "HSE06-D3(BJ)": 1.41, "rev-vdW-DF2": 1.22, "RPBE": 1.71, "ωB97M-V": 1.33}, "agreement": "The slab's 4 methods with dispersion span 0.19 eV, or 15% of r²SCAN+rVV10's value.", "zero_point_term_to_add_eV": {"r²SCAN+rVV10": -0.02}}, {"quantity": "adsorption energy", "definition": "The energy of the adsorbed complex less that of the reactants apart. It's negative where the gas binds, before it reacts. Only places near the reacting sites were searched.", "eV": {"r²SCAN+rVV10": -0.56, "HSE06-D3(BJ)": -0.73, "rev-vdW-DF2": -0.46, "RPBE": 0.3, "ωB97M-V": -0.61}, "agreement": "The slab's 4 methods with dispersion agree on the sign, and span 0.27 eV, or 48% of r²SCAN+rVV10's value. RPBE, without dispersion, has the opposite sign to r²SCAN+rVV10.", "zero_point_term_to_add_eV": {"r²SCAN+rVV10": 0.02}}, {"quantity": "reaction energy", "definition": "The energy of the products apart less that of the reactants apart. It's negative where the step releases energy. The surface after was relaxed from this path's end, and may not be in its lowest form.", "eV": {"r²SCAN+rVV10": 0.73, "HSE06-D3(BJ)": 0.68, "rev-vdW-DF2": 0.76, "RPBE": 1.11, "ωB97M-V": 0.72}, "agreement": "The slab's 4 methods with dispersion agree on the sign, and span 0.08 eV, or 11% of r²SCAN+rVV10's value. RPBE, without dispersion, has the same sign as r²SCAN+rVV10.", "zero_point_term_to_add_eV": {"r²SCAN+rVV10": 0.01}}, {"quantity": "reaction energy before anything leaves", "definition": "The energy of the path's end less that of the reactants apart.", "eV": {"r²SCAN+rVV10": -0.49, "HSE06-D3(BJ)": -0.58, "rev-vdW-DF2": -0.28, "RPBE": 1.0, "ωB97M-V": -0.56}, "agreement": "The slab's 4 methods with dispersion agree on the sign, and span 0.30 eV, or 61% of r²SCAN+rVV10's value. RPBE, without dispersion, has the opposite sign to r²SCAN+rVV10.", "zero_point_term_to_add_eV": {"r²SCAN+rVV10": 0.04}}, {"quantity": "desorption energy of what leaves", "definition": "The energy of the products apart less that of the path's end. It includes the surface's relaxation afterwards, and no barrier to it was searched for.", "eV": {"r²SCAN+rVV10": 1.22, "HSE06-D3(BJ)": 1.26, "rev-vdW-DF2": 1.04, "RPBE": 0.12, "ωB97M-V": 1.29}, "agreement": "The slab's 4 methods with dispersion agree on the sign, and span 0.25 eV, or 20% of r²SCAN+rVV10's value. RPBE, without dispersion, has the same sign as r²SCAN+rVV10.", "zero_point_term_to_add_eV": {"r²SCAN+rVV10": -0.04}}, {"quantity": "reaction energy once the surface has settled", "definition": "The same equation's energy, with the surface after in the lowest form that a separate search found for the ligand on that atom. It was relaxed by DFT, at a cutoff of 570 eV throughout, and no path to it was calculated. This record's doubts don't cover that form.", "eV": {"r²SCAN+rVV10": -0.07, "rev-vdW-DF2": -0.03, "RPBE": 0.14, "HSE06-D3(BJ)": -0.1, "ωB97M-V": -0.06}, "agreement": "The slab's 4 methods with dispersion agree on the sign, and span 0.07 eV. RPBE, without dispersion, has the opposite sign to r²SCAN+rVV10."}], "rate_constants": {"about": "log₁₀ of rates in s⁻¹ over one saddle at one site, by harmonic transition-state theory. Each takes its method's energies, and r²SCAN+rVV10's quantum vibrations of the atoms that the zero-point terms cover, with those under 50 cm⁻¹ raised to that. The spread is that of the methods with dispersion. It isn't the whole error, since tunnelling, other paths, anharmonic motion and the other atoms' entropy are left out. None is given where a barrier is too low for the theory, or from a molecule that the method binds by under 3kT. They haven't been checked against measurements, and aren't rates of growth or etching.", "tables": [{"of": "From the gas over the saddle. It's for a free site and an ideal gas at 1 Torr, and holds while adsorbed molecules mostly desorb again. None is given where they would mostly fill the site. The products lie above this saddle, so the whole step can be far slower.", "rates": [{"celsius": 150, "log10_per_second": {"r²SCAN+rVV10": -7.3, "HSE06-D3(BJ)": -6.4, "rev-vdW-DF2": -8.3, "RPBE": -21.2, "ωB97M-V": -6.9}, "spread_in_decades": 1.9}, {"celsius": 250, "log10_per_second": {"r²SCAN+rVV10": -5.9, "HSE06-D3(BJ)": -5.1, "rev-vdW-DF2": -6.7, "RPBE": -17.1, "ωB97M-V": -5.6}, "spread_in_decades": 1.6}, {"celsius": 350, "log10_per_second": {"r²SCAN+rVV10": -4.9, "HSE06-D3(BJ)": -4.3, "rev-vdW-DF2": -5.6, "RPBE": -14.3, "ωB97M-V": -4.6}, "spread_in_decades": 1.3}]}, {"of": "From the adsorbed complex over the saddle. The molecule can desorb instead, so this doesn't rank gases by how readily they react. The products lie above this saddle, so the whole step can be far slower.", "rates": [{"celsius": 150, "log10_per_second": {"r²SCAN+rVV10": -1.6, "HSE06-D3(BJ)": -2.7, "rev-vdW-DF2": -1.4, "RPBE": null, "ωB97M-V": -1.8}, "spread_in_decades": 1.3}, {"celsius": 250, "log10_per_second": {"r²SCAN+rVV10": 0.9, "HSE06-D3(BJ)": 0.0, "rev-vdW-DF2": 1.0, "RPBE": null, "ωB97M-V": 0.7}, "spread_in_decades": 1.0}, {"celsius": 350, "log10_per_second": {"r²SCAN+rVV10": 2.6, "HSE06-D3(BJ)": 1.8, "rev-vdW-DF2": 2.7, "RPBE": null, "ωB97M-V": 2.4}, "spread_in_decades": 0.9}]}, {"of": "Backwards from the path's end over the saddle. The molecule can desorb instead, so this doesn't rank gases by how readily they react.", "rates": [{"celsius": 150, "log10_per_second": {"r²SCAN+rVV10": 0.4, "HSE06-D3(BJ)": 0.2, "rev-vdW-DF2": 1.9, "RPBE": null, "ωB97M-V": 0.0}, "spread_in_decades": 1.9}, {"celsius": 250, "log10_per_second": {"r²SCAN+rVV10": 2.7, "HSE06-D3(BJ)": 2.6, "rev-vdW-DF2": 4.0, "RPBE": null, "ωB97M-V": 2.4}, "spread_in_decades": 1.6}, {"celsius": 350, "log10_per_second": {"r²SCAN+rVV10": 4.3, "HSE06-D3(BJ)": 4.2, "rev-vdW-DF2": 5.3, "RPBE": null, "ωB97M-V": 4.0}, "spread_in_decades": 1.3}]}]}, "states": {"about": "All of these are r²SCAN+rVV10's, unless a key names another method. An atom's number is its place in the cell, and a bonded neighbour is any atom within about 1.3 times the sum of the covalent radii, which at a saddle can be a mere contact. Energies count from the surface before the step, with any arriving gas far away. An imaginary wavenumber is from DFT's curvature along a direction that the optimiser's model gave, so its size is a lower limit. A slab's gap and edges are those of the whole thin slab at its k-points, surface states and underside included, so they aren't the material's own. Where a molecule has no bound empty level, its LUMO is a state of its box. The dipole is the whole cell's, and is positive where its positive end is on top.", "in_order": [{"state": "the surface before the step", "is": "a minimum", "lengths_Å": {"F131–Zr112": 1.89}, "bonded_neighbours_Å": {"Zr112": "F131 1.89, F102 2.20, F118 2.23, F121 2.33, F117 2.41, O109 2.03, O88 2.17, O86 2.19", "F131": "Zr112 1.89"}, "bader_charges_e": {"Zr112": 2.78, "F131": -0.65}, "gap_eV": {"r²SCAN+rVV10": 4.72, "HSE06-D3(BJ)": 5.87}, "band_edges_from_the_vacuum_eV": {"r²SCAN+rVV10": {"highest_filled": -9.63, "lowest_empty": -4.91}, "HSE06-D3(BJ)": {"highest_filled": -10.51, "lowest_empty": -4.64}}, "dipole_e_Å": 0.02}, {"state": "the arriving gas", "is": "a molecule of SiC₂H₆Cl₂", "lengths_Å": {"Si133–Cl135": 2.06}, "bonded_neighbours_Å": {"Si133": "C136 1.85, C140 1.85, Cl134 2.06, Cl135 2.06", "Cl135": "Si133 2.06"}, "bader_charges_e": {"Si133": 2.97, "Cl135": -0.79}, "homo_lumo_gap_eV": {"r²SCAN+rVV10": 7.34, "HSE06-D3(BJ)": 7.61}}, {"state": "the adsorbed complex", "is": "a minimum off the path, the lowest that was found with the gas whole, which may lie at another site", "energy_eV": -0.56, "lengths_Å": {"Si133–Cl135": 2.05, "Cl134–Zr103": 3.27, "Cl134–F124": 2.83}, "bonded_neighbours_Å": {"Zr103": "O109 1.96, O82 2.00, O91 2.27, F124 2.04, F115 2.07, F94 2.15, F100 2.38", "F124": "Zr103 2.04, Zr106 2.22", "Si133": "C136 1.84, C140 1.84, Cl135 2.05, Cl134 2.11", "Cl134": "Si133 2.11", "Cl135": "Si133 2.05"}, "bader_charges_e": {"Zr103": 2.74, "F124": -0.72, "Si133": 2.95, "Cl134": -0.78, "Cl135": -0.79, "sum over the atoms from the gas": 0.06}, "gap_eV": {"r²SCAN+rVV10": 3.11, "HSE06-D3(BJ)": 4.0}, "dipole_e_Å": 0.07, "other_bonds_since_the_reactants": "Zr107–F125 parted"}, {"state": "the path's start", "is": "a minimum", "energy_eV": -0.47, "lengths_Å": {"Cl135–Zr112": 4.08, "Si133–F131": 3.98, "Si133–Cl135": 2.09, "F131–Zr112": 1.89}}, {"state": "the saddle", "is": "a saddle", "energy_eV": 0.54, "lengths_Å": {"Cl135–Zr112": 2.6, "Si133–F131": 1.83, "Si133–Cl135": 2.57, "F131–Zr112": 2.12}, "angles_deg": {"Si133–Cl135–Zr112": 89, "F131–Zr112–Cl135": 66, "Cl135–Si133–F131": 70, "Zr112–F131–Si133": 133}, "imaginary_wavenumber_per_cm": 127, "bonded_neighbours_Å": {"Zr112": "O109 2.05, O86 2.24, O88 2.25, F131 2.12, F118 2.18, F121 2.28, F102 2.28, F117 2.45, Cl135 2.60", "F131": "Si133 1.83, Zr112 2.12", "Si133": "F131 1.83, C140 1.84, C136 1.85, Cl134 2.09, Cl135 2.57", "Cl135": "Si133 2.57, Zr112 2.60"}, "bader_charges_e": {"Zr112": 2.75, "F131": -0.83, "Si133": 2.95, "Cl135": -0.62}, "gap_eV": {"r²SCAN+rVV10": 2.96, "HSE06-D3(BJ)": 3.89}, "dipole_e_Å": 0.11, "other_bonds_since_the_reactants": "Zr108–F126 parted"}, {"state": "the path's end", "is": "a minimum", "energy_eV": -0.49, "lengths_Å": {"Cl135–Zr112": 2.68, "Si133–F131": 1.68, "Si133–Cl135": 4.0, "F131–Zr112": 2.25}, "bonded_neighbours_Å": {"Zr112": "O109 2.06, O86 2.12, O88 2.15, F118 2.21, F121 2.21, F131 2.25, F102 2.26, F117 2.57, Cl135 2.68", "F131": "Si133 1.68, Zr112 2.25", "Si133": "F131 1.68, C136 1.83, C140 1.83, Cl134 2.04", "Cl135": "Zr103 2.62, Zr112 2.68"}, "bader_charges_e": {"Zr112": 2.76, "F131": -0.86, "Si133": 3.05, "Cl135": -0.61}, "gap_eV": {"r²SCAN+rVV10": 3.91, "HSE06-D3(BJ)": 4.85}, "dipole_e_Å": 0.58, "other_bonds_since_the_reactants": "Zr103–Cl135 formed, and Zr108–F126 parted"}, {"state": "the surface after the step", "is": "a minimum", "lengths_Å": {"Cl135–Zr112": 2.6}, "bonded_neighbours_Å": {"Zr112": "O109 2.04, O86 2.07, O88 2.09, F118 2.21, F102 2.26, F121 2.26, F117 2.46, Cl135 2.60", "Cl135": "Zr112 2.60, Zr103 2.75"}, "bader_charges_e": {"Zr112": 2.72, "Cl135": -0.62}, "gap_eV": {"r²SCAN+rVV10": 4.06, "HSE06-D3(BJ)": 5.1}, "band_edges_from_the_vacuum_eV": {"r²SCAN+rVV10": {"highest_filled": -8.91, "lowest_empty": -4.85}, "HSE06-D3(BJ)": {"highest_filled": -9.64, "lowest_empty": -4.55}}, "dipole_e_Å": 0.12, "other_bonds_since_the_reactants": "Zr103–Cl135 formed"}, {"state": "the leaving gas", "is": "a molecule of SiC₂H₆ClF", "lengths_Å": {"Si133–F131": 1.6}, "bonded_neighbours_Å": {"F131": "Si133 1.60", "Si133": "F131 1.60, C140 1.84, C136 1.84, Cl134 2.06"}, "bader_charges_e": {"F131": -0.87, "Si133": 3.08}, "homo_lumo_gap_eV": {"r²SCAN+rVV10": 7.42, "HSE06-D3(BJ)": 7.71}}]}, "structures": {"about": "Positions in Å of the reacting groups and the atoms that hold them, with the vacuum along +z. The minima and saddles are r²SCAN+rVV10's. The slab is periodic in its plane, so two bonded atoms may be printed a cell apart.", "the path's start": "Zr103 -1.82 -0.35 14.64; Zr112 -1.42 3.38 15.10; F131 -1.11 3.90 16.90; Si133 -2.97 1.65 19.61; Cl134 -3.31 0.23 21.06; Cl135 -1.96 0.65 18.08; C136 -1.81 2.93 20.25; H137 -0.90 2.47 20.63; H138 -1.55 3.62 19.45; H139 -2.28 3.49 21.06; C140 -4.59 2.29 19.01; H141 -5.20 1.49 18.58; H142 -5.13 2.72 19.85; H143 -4.45 3.06 18.26", "the saddle": "Zr103 -1.86 -0.34 14.62; Zr112 -1.42 3.35 15.24; F131 -0.84 4.41 16.98; Si133 -1.10 4.13 18.77; Cl134 -0.91 2.75 20.33; Cl135 -1.70 2.00 17.45; C136 0.35 5.21 19.13; H137 1.28 4.67 18.92; H138 0.34 6.12 18.53; H139 0.35 5.46 20.20; C140 -2.79 4.85 18.89; H141 -3.57 4.11 18.69; H142 -2.94 5.23 19.90; H143 -2.92 5.69 18.19", "the path's end": "Zr103 -1.87 -0.27 14.76; Zr112 -1.45 3.25 15.07; F131 -1.07 4.19 17.08; Si133 -1.23 4.82 18.63; Cl134 -1.75 3.20 19.74; Cl135 -1.53 1.25 16.85; C136 0.43 5.42 19.12; H137 1.17 4.62 19.04; H138 0.75 6.25 18.48; H139 0.40 5.76 20.16; C140 -2.62 6.01 18.59; H141 -3.50 5.58 18.11; H142 -2.89 6.27 19.62; H143 -2.36 6.93 18.07"}, "notes_on_the_results": {"doubts": ["This path leaves the surface 0.80 eV above its lowest form, so its reaction energy, and any rise to its products, overstate what the exchange has to cost."]}, "run_times": ["search for a molecule's low forms with the learned potential OrbMol-v2, 2 runs (11 atoms): 19 s each on 8 vCPUs (AMD EPYC).", "search for the step's paths with the learned potential PET-MAD and D3(BJ) (143 atoms): 7,257 s on 16 vCPUs (AMD EPYC).", "r²SCAN+rVV10 relaxation, with the learned potential PET-MAD choosing the steps, 9 runs (132 to 143 atoms): 43 to 146 s each on 16 vCPUs (AMD EPYC).", "r²SCAN+rVV10 single point, with a search for lower electronic states, 12 runs (132 to 143 atoms): 85 to 160 s each on 16 vCPUs (AMD EPYC).", "r²SCAN+rVV10 relaxation of a molecule in the DFT code, with the learned potential PET-MAD choosing the steps, 3 runs (11 atoms): 19 to 29 s each on 8 vCPUs (AMD EPYC).", "r²SCAN+rVV10 single point of a molecule in the DFT code, with a search for lower electronic states, 5 runs (11 atoms): 28 to 40 s each on 8 vCPUs (AMD EPYC).", "r²SCAN+rVV10 search for saddles and their ends in the DFT code, with the learned potential PET-MAD choosing the steps (143 atoms): 994 s on 16 vCPUs (AMD EPYC).", "rev-vdW-DF2 single point of a molecule in the DFT code, with a search for lower electronic states, 4 runs (11 atoms): 26 to 32 s each on 8 vCPUs (AMD EPYC).", "RPBE single point of a molecule in the DFT code, with a search for lower electronic states, 4 runs (11 atoms): 14 to 16 s each on 8 vCPUs (AMD EPYC).", "HSE06-D3(BJ) single point of a molecule in the DFT code, with a search for lower electronic states, 4 runs (11 atoms): 33 to 34 s each on 8 vCPUs (AMD EPYC).", "ωB97M-V single point of a molecule in the DFT code, with a search for lower electronic states, 2 runs (11 atoms): 99 to 112 s each on 8 vCPUs (AMD EPYC).", "rev-vdW-DF2 single point, with a search for lower electronic states, 2 runs (132 atoms): 46 to 47 s each on 16 vCPUs (AMD EPYC).", "RPBE single point, with a search for lower electronic states, 2 runs (132 atoms): 34 s each on 16 vCPUs (AMD EPYC).", "HSE06-D3(BJ) single point, with a search for lower electronic states, 2 runs (132 atoms): 19 s each on one H200.", "ωB97M-V single point, with a search for lower electronic states, 2 runs (132 atoms): 46 to 47 s each on one H200.", "rev-vdW-DF2 single points on 4 structures in the DFT code, with a search for lower electronic states (143 atoms): 234 s on 16 vCPUs (AMD EPYC).", "RPBE single points on 4 structures in the DFT code, with a search for lower electronic states (143 atoms): 173 s on 16 vCPUs (AMD EPYC).", "HSE06-D3(BJ) single points on 4 structures in the DFT code, with a search for lower electronic states (143 atoms): 88 s on one H200.", "ωB97M-V single points on 4 structures in the DFT code, with a search for lower electronic states (143 atoms): 229 s on one H100.", "r²SCAN+rVV10 force constants by finite differences in the DFT code, 5 runs (132 to 143 atoms): 110 to 1,145 s each on 16 vCPUs (AMD EPYC).", "r²SCAN+rVV10 force constants by finite differences in the DFT code, 2 runs (11 atoms): 260 to 307 s each on 8 vCPUs (AMD EPYC).", "search for bound states with the learned potential PET-MAD and D3(BJ) (143 atoms): 299 s on 16 vCPUs (Intel Xeon).", "search for low forms with the learned potential PET-MAD and D3(BJ) (132 atoms): 1,340 s on 16 vCPUs (Intel Xeon).", "r²SCAN+rVV10 relaxation of a molecule in the DFT code, with the learned potential OrbMol-v2 choosing the steps, 2 runs (11 atoms): 19 to 20 s each on 16 vCPUs (AMD EPYC).", "a run of the DFT code that needed more memory, 2 runs (11 atoms): 52 to 53 s each on 8 vCPUs (AMD EPYC).", "ωB97M-V single point of a molecule in the DFT code, with a search for lower electronic states, 2 runs (11 atoms): 19 to 21 s each on one H200."]}